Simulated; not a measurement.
{"material": "amorphous Sb₂₇Ge₁₇Se₅₆", "nominal_atomic_percent": {"Ge": 17.0, "Sb": 27.0, "Se": 56.0}, "how_its_cells_were_made": "A learned potential (a NEP) cooled 6 melts of about 100 atoms (starting temperature 1200 K) at 0.7 K/ps, under 0.3 GPa, and another, PET-MAD, annealed them. VASP, in r²SCAN+rVV10 without spin, then relaxed each glass's atoms and volume at 0 K. The melts were cooled under a load, which was chosen to bring six trial glasses near their measured densities. So fast a quench leaves more disorder than a real glass has, and the composition may really crystallise or unmix.", "cell": "Number 5 of 6. One cell's values scatter about the glass's.", "atoms_in_the_cell": {"Ge": 17, "Sb": 26, "Se": 55}, "structure": {"method": "A learned potential's quench, last relaxed in r²SCAN+rVV10 by our DFT code.", "cubic_cell_side_angstrom": 14.257, "positions_angstrom": {"Ge": [[3.86, 7.46, 5.92], [1.93, 5.04, 10.23], [0.64, 8.85, 13.09], [5.39, 6.37, 0.3], [3.0, 9.84, 4.02], [11.7, 7.18, 11.93], [9.06, 8.8, 9.58], [7.24, 3.33, 5.29], [3.2, 7.86, 9.59], [11.58, 5.64, 3.07], [6.08, 9.72, 14.18], [11.07, 8.45, 6.82], [13.09, 8.52, 10.19], [10.44, 13.0, 0.32], [3.71, 12.87, 1.47], [2.6, 9.15, 1.68], [2.1, 11.03, 8.0]], "Sb": [[0.36, 13.18, 4.22], [12.64, 13.47, 11.73], [12.47, 11.6, 3.03], [1.85, 3.4, 6.94], [7.91, 0.56, 12.58], [4.1, 1.56, 12.53], [4.29, 2.84, 2.16], [12.49, 5.53, 6.64], [3.93, 14.13, 8.89], [3.6, 5.18, 3.95], [7.19, 12.08, 0.41], [5.46, 10.66, 9.75], [6.65, 2.08, 8.99], [10.68, 13.18, 6.41], [0.14, 0.26, 7.88], [0.76, 2.78, 14.02], [11.81, 8.4, 1.2], [7.87, 10.22, 6.32], [13.06, 2.63, 10.28], [10.38, 3.9, 10.02], [5.98, 4.08, 11.04], [13.94, 2.42, 3.69], [7.91, 0.14, 3.75], [10.24, 1.81, 6.94], [8.11, 6.7, 12.74], [6.73, 4.33, 1.72]], "Se": [[8.65, 7.8, 7.2], [9.37, 11.25, 1.54], [5.15, 9.11, 4.58], [2.92, 6.87, 1.19], [10.58, 5.02, 12.4], [1.56, 13.05, 9.58], [7.6, 4.05, 7.54], [4.19, 4.08, 6.29], [2.53, 10.01, 10.32], [5.85, 12.22, 2.63], [13.17, 7.38, 3.22], [2.93, 3.03, 9.51], [9.99, 6.55, 1.59], [0.97, 4.63, 4.36], [11.33, 6.04, 8.85], [1.13, 1.28, 1.87], [11.97, 14.1, 9.36], [8.02, 13.39, 6.15], [3.37, 6.46, 11.5], [10.4, 5.5, 5.14], [8.04, 11.1, 8.88], [1.66, 8.63, 5.53], [12.26, 3.59, 2.05], [3.32, 3.8, 14.09], [9.9, 8.62, 12.76], [6.67, 8.11, 1.49], [12.62, 2.83, 6.77], [11.29, 13.8, 3.97], [11.3, 9.85, 8.97], [4.99, 13.38, 11.11], [5.11, 8.35, 8.26], [9.44, 0.88, 0.55], [12.73, 13.03, 0.87], [6.67, 5.37, 4.18], [2.81, 12.21, 4.34], [13.25, 6.93, 13.83], [13.76, 12.34, 6.52], [2.2, 0.92, 6.16], [5.23, 0.42, 0.29], [1.6, 6.56, 8.36], [13.11, 10.18, 12.02], [10.25, 10.27, 5.28], [0.47, 10.01, 1.08], [5.8, 1.53, 4.64], [14.23, 4.75, 11.49], [3.75, 10.52, 0.0], [6.27, 8.71, 12.05], [4.57, 11.94, 7.54], [7.59, 6.02, 10.25], [7.49, 3.15, 12.95], [10.19, 12.61, 12.22], [1.64, 0.77, 12.61], [12.37, 1.7, 12.64], [9.36, 2.39, 4.44], [8.72, 0.95, 10.01]]}}, "density": {"method": "The volume that VASP's r²SCAN+rVV10 gave after the learned potential's quench.", "known_error": "It was about 4% under the measured density in 32 chalcogenide glasses and films.", "g_per_cm3": 5.01}, "thermal_conductivity": {"method": "Calculated by the harmonic theory of Allen and Feldman, in r²SCAN+rVV10 without spin, by our plane-wave PAW DFT code. That relaxed the cell's atoms again at its volume, to 0.003 eV/Å, and found its force constants by perturbation theory, at 300 eV and Γ. They were interpolated to 4×4×4 wavevectors, with the long-ranged forces of the Born charges. A mode's diffusivity sums its couplings to the others by the heat flux, and we gave that sum's delta function a Gaussian's standard deviation of 0.36 meV, which is four spacings of the lower half of the modes. The modes have Bose–Einstein statistics, and the structure is frozen at every temperature. Anharmonicity, the long free paths of sound waves, any electrons' heat and a film's interfaces are left out.", "known_error": "It usually reads low, and it failed its check on changes. For about 35 chalcogenide glasses and films at room temperature, it gave a median of about 0.75 of the measured value, and 0.6 to 1.15 for eight in ten. Most bulk selenides read about 0.7, as did Ge₂Sb₂Te₅, the best-measured film, while one laboratory's films and two Te-rich glasses mostly read high. It followed the changes among bulk Ge–Ga–Se glasses, but among like tellurides it did worse than assuming none. Other temperatures are unchecked, and many such glasses soften or crystallise below 600 K.", "at_300_k_w_per_m_k": 0.171, "along_x_y_and_z_at_300_k_w_per_m_k": [0.16, 0.17, 0.183], "by_temperature_w_per_m_k": {"100 K": 0.154, "150 K": 0.164, "200 K": 0.168, "250 K": 0.17, "300 K": 0.171, "400 K": 0.172, "500 K": 0.173, "600 K": 0.173}}, "dielectric_response": {"method": "Perturbation theory in r²SCAN+rVV10 by our DFT code, on one shifted k-point, with the ions' part from the harmonic modes at Γ. One soft mode can dominate that part in a cell.", "known_error": "These weren't checked against measurements, and defect levels in a quenched cell's gap can inflate them. In 99 chalcogenide cells the electronic constant was a median 6% above that of a method in VASP, and the static one 9%. In this cell, the program warned that the k-points may be too few for this response.", "electronic_dielectric_constant": 10.1, "static_dielectric_constant": 23.3, "mean_born_charges_e": {"Ge": 2.23, "Sb": 2.83, "Se": -2.03}}, "run_times": ["r²SCAN+rVV10 relaxation, perturbation theory with a field and Allen–Feldman sums in our DFT code (98 atoms): 1,115 s on 16 vCPUs (AMD EPYC)."]}